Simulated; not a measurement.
{"formula": "TaS2", "space_group": "R3m", "property": "surface energy and work function", "of": {"face": "(0 0 0 1)", "terminations": ["S, with Ta at 1.54 Å, S at 3.09 Å and S at 6.04 Å beneath it as cut", "S, with Ta at 1.53 Å, S at 3.05 Å, S at 6.00 Å, Ta at 7.55 Å and S at 9.10 Å beneath it as cut"]}, "method": {"name": "r²SCAN+rVV10 on a slab", "program": "dft", "known_error": "In our r²SCAN tests on four faces of Fe and Ni, work functions were 0.25 to 1.0 eV too low, and Fe's mean surface energy matched measurement; other magnets' are untested."}, "notes": ["The slab was started in the crystal's magnetic order, and no other was tried at the face.", "The surface stress is rough: in our test on one face of a metal, it went from 0.8 to 1.9 N/m with the mesh and the thickness.", "Layers, chains or molecules can stay where the learned potential left them, with forces under the limit, so the outer atoms' moves are unsure.", "The cut breaks no bond between nearest neighbours.", "The slab's two sides differ, so its energy and stress are their means, and any pair of numbers is in the order of the terminations.", "The slab is bare and stoichiometric. A learned potential (PET-OMat) chose its cut and starting positions, from which r²SCAN+rVV10 relaxed it, with its middle held. A reconstruction may have been missed, and no other thickness was tried.", "The values leave out spin–orbit coupling."], "caution": "The crystal's structure or ground state is in some doubt; see the notes after the results.", "structure": {"cell": {"a": 3.344, "c": 36.002}, "sites": [["Ta", "3a", 0, 0, 0], ["Ta", "3a", 0, 0, 0.166], ["S", "3a", 0, 0, 0.2909], ["S", "3a", 0, 0, 0.4564], ["S", "3a", 0, 0, 0.5423], ["S", "3a", 0, 0, 0.7091]], "relaxed_in": "r²SCAN+rVV10", "starting_structure": "a calculated one from the Materials Project", "slab": {"atoms": 6, "thickness_A": 12.0, "surface_cell": {"a": 3.34, "b": 3.34, "gamma": 120.0}}}, "values": {"mean_surface_energy_J_per_m2": 0.21, "cleavage_energy_meV_per_A2": 26.5, "work_function_eV": [5.97, 5.2], "mean_tensile_surface_stress_averaged_over_directions_N_per_m": -0.1, "outer_atoms_move_out_from_slab_middle_A": [{"S": 0.0}, {"S": 0.0}]}, "measured": ["Measured on TaS2 (P63/mmc): work function 5.6 eV."], "ground_state": {"method": "r²SCAN+rVV10", "program": "dft", "energy_above_hull_meV_per_atom": 6, "magnetic_order": "ferromagnetic"}, "notes_on_the_results": {"notes": ["Another cut of this face gives 0.21 J/m², as the mean of its two sides.", "The remaining notes are on the crystal's structure and ground state.", "The crystal lies 6 meV per atom above another structure of this formula, a measured one (COD 9007815) in space group P6_3/mmc.", "DFT often gives a metal weak moments that the real one lacks, so this one's may not be real."]}, "run_times": {"this_property": ["The learned potential PET-OMat, first guess at the structure, which DFT may not use (6 atoms): 16 s on 4 vCPUs (Intel Xeon).", "The learned potential PET-OMat, screening and relaxations of candidate slabs (at most 96 atoms, 13 faces): 3.1 min on 16 vCPUs (AMD EPYC).", "r²SCAN+rVV10 relaxation in a fixed cell, 2 runs (6 atoms, 121 k-points, spin-polarised, cell with vacuum, 3 steps): 5 s each on 16 vCPUs (AMD EPYC).", "r²SCAN+rVV10 single point, 2 runs (6 atoms, 289 k-points, spin-polarised, cell with vacuum): 16 to 21 s each on 4 vCPUs (AMD EPYC).", "r²SCAN+rVV10 single point (6 atoms, 1,734 k-points, spin-polarised): 35 s on 16 vCPUs (AMD EPYC).", "Together these used 66 vCPU-minutes.", "These runs were for 2 cuts of its faces together."]}}